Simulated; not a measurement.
{"series": "Pt on Mg's site in different crystals", "what_changes": "the host, in order of its band gap", "about": "These values are gathered from the members' own records, and the series may have further members that aren't given here. A pair of members is compared in the methods that have both. The methods disagree on it if two put it in opposite orders, each by more than any stated margin, and it's otherwise too close to tell if one is within that margin. Signs are counted likewise. A percentage is null where the mean size is within the margin. Agreement between methods doesn't show that they're right.", "quantities": [{"quantity": "the donor level, at which it stops being positive, in eV below the conduction-band bottom", "methods_and_checks": ["Each member is one guest atom in a supercell at one k-point, corrected for the cell's size, and usually by a larger cell in r²SCAN, which in narrow gaps has four. With VASP its structures were searched for in PBEsol and relaxed in r²SCAN, with rVV10 where that is named. The hybrids HSE06 and DD-RSH-CAM, in our DFT code, start mainly from those and from each other's, and r²SCAN's levels are set against HSE06's band edges, so the three aren't independent. Spin–orbit coupling is left out. Where an element has several sites, members may be on different ones. A value that isn't settled is left out, and the members' own records have further doubts. On 104 measured levels r²SCAN was 14% of the gap off on average, which passed our mark. It missed on 3d metals on a site and in Ge. On 105 measured levels HSE06 was 13% of the gap off on average, which passed our mark. It missed on 3d metals on a site, on interstitials and in Ge. On 98 measured levels DD-RSH-CAM was 16% of the gap off on average, which passed our mark. It missed on 3d metals on a site, on interstitials, in Ge, on single acceptors, on interstitial hydrogen and on 3d metals. The tests of the method as it's run here weren't blind: the calculation, and our rules for which values count, were refined after results on those cases had been seen, though nothing was fitted to them. In earlier blind tests against measurement, all three passed our mark on hydrogen and missed it on single donors, and r²SCAN passed it on 3d metals and missed it on single acceptors. A level in the gap is never negative, so the tally of signs says nothing here."], "members": [{"member": "MgZn7Se8 (F-43m)", "r²SCAN": 1.65, "HSE06": 1.78, "DD-RSH-CAM": 2.26}, {"member": "MgZn3Se4 (P-43m)", "r²SCAN": 1.69, "HSE06": 1.83, "DD-RSH-CAM": 2.32}, {"member": "Mg3CdTe4 (P-43m)", "r²SCAN+rVV10": 2.08, "HSE06": 2.2, "DD-RSH-CAM": 2.67}, {"member": "MgZnSe2 (P-4m2)", "r²SCAN+rVV10": 1.97, "HSE06": 2.1, "DD-RSH-CAM": 2.61}, {"member": "MgZnO2 (Pmc2_1)", "r²SCAN": 1.73, "HSE06": 1.73, "DD-RSH-CAM": 2.36}, {"member": "MgO (Fm-3m)", "r²SCAN": 3.2, "HSE06": 3.24, "DD-RSH-CAM": 4.17}, {"member": "MgAl2O4 (Fd-3m)", "r²SCAN": 4.07, "HSE06": 4.28, "DD-RSH-CAM": 5.1}], "agreement": {"margin": 0.05, "all methods": {"on_each_member's_sign": {"agree": 7, "disagree": 0}, "on_each_pair's_order": {"agree": 18, "disagree": 0, "too_close_to_tell": 3}}, "DD-RSH-CAM against HSE06": {"on_each_member's_sign": {"agree": 7, "disagree": 0}, "on_each_pair's_order": {"agree": 18, "disagree": 0, "too_close_to_tell": 3}, "mean_difference": 0.619, "mean_absolute_difference_as_percent_of_the_mean_size": 25.2, "mean_absolute_difference_in_changes_between_members_as_percent_of_their_mean_size": 20.1}, "r²SCAN against HSE06": {"on_each_member's_sign": {"agree": 5, "disagree": 0}, "on_each_pair's_order": {"agree": 7, "disagree": 0, "too_close_to_tell": 3}, "mean_difference": -0.104, "mean_absolute_difference_as_percent_of_the_mean_size": 4.0, "mean_absolute_difference_in_changes_between_members_as_percent_of_their_mean_size": 7.9}, "r²SCAN+rVV10 against HSE06": {"on_each_member's_sign": {"agree": 2, "disagree": 0}, "on_each_pair's_order": {"agree": 1, "disagree": 0}, "mean_difference": -0.125, "mean_absolute_difference_as_percent_of_the_mean_size": 5.8, "mean_absolute_difference_in_changes_between_members_as_percent_of_their_mean_size": 10.0}}}, {"quantity": "the acceptor level, at which it turns negative, in eV above the valence-band top", "methods_and_checks": ["Each member is one guest atom in a supercell at one k-point, corrected for the cell's size, and usually by a larger cell in r²SCAN, which in narrow gaps has four. With VASP its structures were searched for in PBEsol and relaxed in r²SCAN, with rVV10 where that is named. The hybrids HSE06 and DD-RSH-CAM, in our DFT code, start mainly from those and from each other's, and r²SCAN's levels are set against HSE06's band edges, so the three aren't independent. Spin–orbit coupling is left out. Where an element has several sites, members may be on different ones. A value that isn't settled is left out, and the members' own records have further doubts. On 104 measured levels r²SCAN was 14% of the gap off on average, which passed our mark. It missed on 3d metals on a site and in Ge. On 105 measured levels HSE06 was 13% of the gap off on average, which passed our mark. It missed on 3d metals on a site, on interstitials and in Ge. On 98 measured levels DD-RSH-CAM was 16% of the gap off on average, which passed our mark. It missed on 3d metals on a site, on interstitials, in Ge, on single acceptors, on interstitial hydrogen and on 3d metals. The tests of the method as it's run here weren't blind: the calculation, and our rules for which values count, were refined after results on those cases had been seen, though nothing was fitted to them. In earlier blind tests against measurement, all three passed our mark on hydrogen and missed it on single donors, and r²SCAN passed it on 3d metals and missed it on single acceptors. A level in the gap is never negative, so the tally of signs says nothing here."], "members": [{"member": "MgZn7Se8 (F-43m)", "r²SCAN": 1.8, "HSE06": 1.73, "DD-RSH-CAM": 2.06}, {"member": "MgZn3Se4 (P-43m)", "r²SCAN": 1.87, "HSE06": 1.78, "DD-RSH-CAM": 2.15}, {"member": "Mg3CdTe4 (P-43m)", "r²SCAN+rVV10": 1.67, "HSE06": 1.54, "DD-RSH-CAM": 1.8}, {"member": "MgZnSe2 (P-4m2)", "r²SCAN+rVV10": 1.91, "HSE06": 1.91, "DD-RSH-CAM": 2.35}, {"member": "MgZnO2 (Pmc2_1)", "r²SCAN": 2.92, "HSE06": 2.89, "DD-RSH-CAM": 4.34}, {"member": "MgO (Fm-3m)", "r²SCAN": 4.99, "HSE06": 4.82, "DD-RSH-CAM": 6.23}, {"member": "MgAl2O4 (Fd-3m)", "r²SCAN": 4.55, "HSE06": 4.41, "DD-RSH-CAM": 5.93}], "agreement": {"margin": 0.05, "all methods": {"on_each_member's_sign": {"agree": 7, "disagree": 0}, "on_each_pair's_order": {"agree": 20, "disagree": 0, "too_close_to_tell": 1}}, "DD-RSH-CAM against HSE06": {"on_each_member's_sign": {"agree": 7, "disagree": 0}, "on_each_pair's_order": {"agree": 20, "disagree": 0, "too_close_to_tell": 1}, "mean_difference": 0.826, "mean_absolute_difference_as_percent_of_the_mean_size": 30.3, "mean_absolute_difference_in_changes_between_members_as_percent_of_their_mean_size": 43.3}, "r²SCAN against HSE06": {"on_each_member's_sign": {"agree": 5, "disagree": 0}, "on_each_pair's_order": {"agree": 9, "disagree": 0, "too_close_to_tell": 1}, "mean_difference": 0.1, "mean_absolute_difference_as_percent_of_the_mean_size": 3.2, "mean_absolute_difference_in_changes_between_members_as_percent_of_their_mean_size": 4.0}, "r²SCAN+rVV10 against HSE06": {"on_each_member's_sign": {"agree": 2, "disagree": 0}, "on_each_pair's_order": {"agree": 1, "disagree": 0}, "mean_difference": 0.065, "mean_absolute_difference_as_percent_of_the_mean_size": 3.8, "mean_absolute_difference_in_changes_between_members_as_percent_of_their_mean_size": 35.1}}}, {"quantity": "formation energy from the elements at 0 K, with the Fermi level in mid-gap, in eV", "methods_and_checks": ["The guest comes from its element at 0 K, and any atom that it replaces returns to its own, so no compound limits their chemical potentials. The Fermi level is in the middle of HSE06's gap, and each method has its own lowest charge there. The elements have r²SCAN's structures and magnetic orders in each method, but for weak moments and moves worth under 0.05 eV, and any change that r²SCAN found in a larger supercell is added in each. Unless it's noted otherwise, the r²SCAN and rev-vdW-DF2 values are VASP's, shifted by our DFT code's difference from it on single points in r²SCAN. The HSE06 value comes from the same code and supercells as its levels, with no dispersion forces. The rev-vdW-DF2 value comes from single points in VASP on r²SCAN's structures and spins, at each charge within 0.5 eV of the lowest in r²SCAN. HSE06's and rev-vdW-DF2's formation energies haven't been checked against measurements."], "members": [{"member": "MgZn7Se8 (F-43m)", "note": "HSE06's value rests on elemental Pt, and a hybrid is poorly suited to a metal with partly filled d bands.", "r²SCAN": 4.11, "HSE06": 3.78, "rev-vdW-DF2": 4.03}, {"member": "MgZn3Se4 (P-43m)", "note": "HSE06's value rests on elemental Pt, and a hybrid is poorly suited to a metal with partly filled d bands.", "r²SCAN": 4.14, "HSE06": 3.8, "rev-vdW-DF2": 4.05}, {"member": "Mg3CdTe4 (P-43m)", "note": "HSE06's value rests on elemental Pt, and a hybrid is poorly suited to a metal with partly filled d bands.", "r²SCAN+rVV10": 3.5, "HSE06": 3.05, "rev-vdW-DF2": 3.34}, {"member": "MgZnSe2 (P-4m2)", "note": "HSE06's value rests on elemental Pt, and a hybrid is poorly suited to a metal with partly filled d bands.", "r²SCAN+rVV10": 4.27, "HSE06": 3.79, "rev-vdW-DF2": 4.08}, {"member": "MgZnO2 (Pmc2_1)", "note": "HSE06's value rests on elemental Pt, and a hybrid is poorly suited to a metal with partly filled d bands.", "r²SCAN": 7.54, "HSE06": 7.45, "rev-vdW-DF2": 7.68}, {"member": "MgO (Fm-3m)", "note": "HSE06's value rests on elemental Pt, and a hybrid is poorly suited to a metal with partly filled d bands.", "r²SCAN": 7.46, "HSE06": 7.2, "rev-vdW-DF2": 7.45}, {"member": "MgAl2O4 (Fd-3m)", "note": "HSE06's value rests on elemental Pt, and a hybrid is poorly suited to a metal with partly filled d bands.", "r²SCAN": 8.79, "HSE06": 8.45, "rev-vdW-DF2": 8.94}], "agreement": {"margin": 0.1, "all methods": {"on_each_member's_sign": {"agree": 7, "disagree": 0}, "on_each_pair's_order": {"agree": 17, "disagree": 0, "too_close_to_tell": 4}}, "rev-vdW-DF2 against HSE06": {"on_each_member's_sign": {"agree": 7, "disagree": 0}, "on_each_pair's_order": {"agree": 18, "disagree": 0, "too_close_to_tell": 3}, "mean_difference": 0.293, "mean_absolute_difference_as_percent_of_the_mean_size": 5.5, "mean_absolute_difference_in_changes_between_members_as_percent_of_their_mean_size": 3.3}, "r²SCAN against HSE06": {"on_each_member's_sign": {"agree": 5, "disagree": 0}, "on_each_pair's_order": {"agree": 8, "disagree": 0, "too_close_to_tell": 2}, "mean_difference": 0.272, "mean_absolute_difference_as_percent_of_the_mean_size": 4.4, "mean_absolute_difference_in_changes_between_members_as_percent_of_their_mean_size": 4.5}, "r²SCAN+rVV10 against HSE06": {"on_each_member's_sign": {"agree": 2, "disagree": 0}, "on_each_pair's_order": {"agree": 1, "disagree": 0}, "mean_difference": 0.465, "mean_absolute_difference_as_percent_of_the_mean_size": 13.6, "mean_absolute_difference_in_changes_between_members_as_percent_of_their_mean_size": 4.1}}}]}